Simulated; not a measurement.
{"formula": "Rb3NaPb2F9", "space_group": "P-3m1", "property": "electric field gradients and quadrupole couplings", "method": {"name": "r²SCAN", "program": "dft", "known_error": "In our tests on 74 crystals, 83 quadrupole couplings of various elements lay typically 10% from the measured ones, and within 25% four times in five, though small ones can be far off."}, "notes": ["The gradients are for atoms at rest. Vzz is the tensor's principal value of largest size. A coupling is the size of eQVzz/h, for the isotope's tabulated quadrupole moment Q (Stone, IAEA, INDC(NDS)-0833, 2021). A site's number counts its element's sites in the structure's order.", "Spin–orbit coupling is left out, which can move the gradients at and beside Pb. In our tests it moved some heavy elements' by next to nothing, and Bi's in Bi₂Se₃ by over half.", "We haven't compared a gradient at Pb with measurement, so the known error doesn't cover it."], "caution": "Some of these results are doubtful; see the notes after them.", "structure": {"cell": {"a": 6.425, "c": 8.034}, "sites": [["Rb", "1a", 0, 0, 0], ["Rb", "2d", "1/3", "2/3", 0.3573], ["Na", "1b", 0, 0, 0.5], ["Pb", "2d", "1/3", "2/3", 0.8213], ["F", "3e", 0.5, 0, 0], ["F", "6i", 0.168, 0.832, 0.659]], "relaxed_in": "r²SCAN", "starting_structure": "a calculated one from the Alexandria database"}, "values": {"sites": {"Rb1": {"Vzz_1e21_V_per_m2": -0.64, "asymmetry": 0.0, "isotope": "87Rb", "quadrupole_coupling_size_MHz": 2.06, "highest_NQR_line_MHz": 1.03}, "Rb2": {"Vzz_1e21_V_per_m2": 0.94, "asymmetry": 0.0, "isotope": "87Rb", "quadrupole_coupling_size_MHz": 3.05, "highest_NQR_line_MHz": 1.52}, "Na": {"Vzz_1e21_V_per_m2": 0.17, "asymmetry": 0.0, "Vzz_axis": "along c", "isotope": "23Na", "quadrupole_coupling_size_MHz": 0.439, "highest_NQR_line_MHz": 0.219}, "Pb": {"Vzz_1e21_V_per_m2": -3.81, "asymmetry": 0.0}, "F1": {"Vzz_1e21_V_per_m2": 8.59, "asymmetry": 0.06}, "F2": {"Vzz_1e21_V_per_m2": 5.4, "asymmetry": 0.0}}}, "ground_state": {"method": "r²SCAN", "program": "dft", "energy_above_hull_meV_per_atom": 60, "magnetic_order": "none"}, "notes_on_the_results": {"notes": ["At Rb1, Rb2, Pb, F1 and F2, a coarser mesh of k-points may change the gradient by up to a quarter, or by 0.04 × 10²¹ V/m² where it is small.", "The remaining notes are on the crystal's structure and ground state.", "The ground state's Fermi level lies about 0.5 eV below a gap of about 4.4 eV, with 1 hole between them for every 15 atoms.", "In our runs, under 1% of the halogen-rich crystals that began from a measured structure were metals without moments. So the real crystal may distort, split its valences or take moments, and have a gap, though HSE06 seldom opened one in such a metal's own structure."]}, "run_times": {"this_property": ["r²SCAN single point with electric field gradients, 2 runs (15 atoms): 11 s (384 k-points) and 20 s (800 k-points) on 16 vCPUs (Intel Xeon)."]}}